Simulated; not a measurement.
{"formula": "NaPH", "space_group": "P1", "property": "refractive index and optical absorption", "method": {"name": "r²SCAN by independent particles, moved to HSE06's gap, without excitons, local fields, phonons or spin–orbit coupling", "program": "dft", "known_error": "In our tests on 54 crystals with direct gaps over 1.2 eV, it missed the refractive index measured below the gap by 3% on average, while Abbe numbers were about a quarter too high, and absorption near the edge was often only half the measured."}, "notes": ["Local fields, which are strong in a molecule or a molecular ion, would lower the index most along its bonds, and can halve the birefringence.", "The onsets share the error of HSE06's gap. In our tests on 150 semiconductors to which it gave 1 to 4 eV, HSE06 missed the measured gap by 0.3 eV on average, and was up to about 1 eV too narrow in ionic ones.", "Coordinates of k are in the reciprocal axes of the conventional cell.", "The remaining notes are on the crystal's structure and ground state.", "The gap in r²SCAN is typically 20 to 30% too narrow, by our tests."], "values": {"refractive_index_at_long_wavelengths": 2.01, "electronic_permittivity": 4.02, "refractive_index_at_589_nm": 2.13, "refractive_index_at_589_nm_by_polarisation": {"at 38° from b": 2.0, "at 14° from a": 2.05, "at 54° from b": 2.31}, "birefringence_at_long_wavelengths": 0.245, "birefringence_at_589_nm": 0.308, "abbe_number": 10, "onset_of_direct_absorption_at_1_per_μm_eV": 2.91, "onset_above_band_gap_eV": 0.1, "onset_of_direct_absorption_at_10_per_μm_eV": 3.62, "direct_absorption_at_589_nm_per_μm": 0, "efficiency_of_an_ideal_solar_cell_0.5_μm_thick_by_direct_absorption_percent": 5.3}, "structure": {"cell": {"a": 4.631, "b": 5.4, "c": 5.714, "alpha": 68.25, "beta": 66.81, "gamma": 66.01}, "sites": [["Na", "1a", 0, 0, 0], ["Na", "1a", 0.4212, 0.5416, 0.5888], ["P", "1a", 0.6328, 0.5541, 0.0361], ["P", "1a", 0.6988, 0.9108, 0.6957], ["H", "1a", 0.3245, 0.5259, 0.0554], ["H", "1a", 0.8571, 0.7818, 0.4778]], "relaxed_in": "r²SCAN", "starting_structure": "a calculated one from the Open Quantum Materials Database"}, "ground_state": {"method": "r²SCAN", "program": "dft", "energy_above_hull_meV_per_atom": 42, "magnetic_order": "none"}, "notes_on_the_results": {"notes": ["Every transition is moved up by 0.49 eV, which makes the least direct gap 2.88 eV, as in HSE06. The band gap in HSE06 is 2.82 eV, and without phonons nothing is absorbed between the two.", "The transition across r²SCAN's least direct gap, at a point near k = (0.05, 0.22, −0.25), is weak: its Kane energy 2|p|²/m is 0.74 eV, as a mean over polarisations. The first transition at that point whose mean Kane energy is 1 eV or more lies 1.81 eV higher.", "Some polarisation reaches 1 per μm at 2.88 eV, and at 3.20 eV all of them do, a spread of 0.32 eV. The first polarisation lies at 52° from a and the last at 34° from c, 82° apart.", "Up to 10 eV, the mean ε₂, smoothed by 0.1 eV, has peaks of 6.1 at 5.8 eV and 4.8 at 7.7 eV.", "Sunlight (AM1.5G) offers 3.0 mA/cm² above the band gap of 2.82 eV, of which a film 500 nm thick on a mirror, with no reflection at its front, absorbs 2.3 by direct transitions. With only the radiative loss of a perfect absorber with that gap, a film's efficiency would be 5.3%."]}, "run_times": {"this_property": ["HSE06 single point with band energies (6 atoms, 80 k-points, bands at 5 k-points): 9 s on 16 vCPUs (Intel Xeon).", "r²SCAN single point with independent-particle optics (6 atoms, 150 k-points, 39 bands, k·p interpolation between the k-points): 38 s on 4 vCPUs (Intel Xeon).", "r²SCAN single point with independent-particle optics (6 atoms, 150 k-points, 1 k-point for the optics, 11 empty bands): 20 s on 4 vCPUs (Intel Xeon).", "Together these used 6.3 vCPU-minutes."]}}